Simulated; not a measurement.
{"formula": "GeSe2", "space_group": "I-42d", "property": "refractive index and optical absorption", "method": {"name": "r²SCAN+rVV10 by independent particles, moved to HSE06's gap, without excitons, local fields, phonons or spin–orbit coupling", "program": "dft", "known_error": "In our tests on 54 crystals with direct gaps over 1.2 eV, it missed the refractive index measured below the gap by 3% on average, while Abbe numbers were about a quarter too high, and absorption near the edge was often only half the measured."}, "notes": ["The onsets share the error of HSE06's gap. In our tests on 150 semiconductors to which it gave 1 to 4 eV, HSE06 missed the measured gap by 0.3 eV on average, and was up to about 1 eV too narrow in ionic ones.", "The remaining notes are on the crystal's structure and ground state.", "The gap in r²SCAN+rVV10 is typically 20 to 30% too narrow, by our tests."], "caution": "Some of these results are doubtful; see the notes after them.", "values": {"refractive_index_at_long_wavelengths": 2.67, "electronic_permittivity": 7.14, "refractive_index_at_589_nm": 2.94, "refractive_index_at_589_nm_by_polarisation": {"across c": 2.95, "along c": 2.91}, "birefringence_at_long_wavelengths": 0.075, "birefringence_at_589_nm": 0.049, "abbe_number": null, "onset_of_direct_absorption_at_1_per_μm_eV": 2.85, "onset_above_band_gap_eV": 0.47, "onset_of_direct_absorption_at_10_per_μm_eV": 3.0, "direct_absorption_at_589_nm_per_μm": 0, "efficiency_of_an_ideal_solar_cell_0.5_μm_thick_by_direct_absorption_percent": 5.8}, "measured": ["Measured on GeSe2 (phase not stated): refractive index 2.65 (at 589 nm, least principal value).", "Measured on GeSe2 (phase not stated): refractive index 3.32 (at 589 nm, greatest principal value).", "Measured on GeSe2 (phase not stated): refractive index 2.83 (at 589 nm, middle principal value)."], "structure": {"cell": {"a": 5.798, "c": 9.629}, "sites": [["Ge", "4a", 0, 0, 0], ["Se", "8d", 0.2474, 0.25, 0.125]], "relaxed_in": "r²SCAN+rVV10", "starting_structure": "a calculated one from the Materials Project"}, "ground_state": {"method": "r²SCAN+rVV10", "program": "dft", "energy_above_hull_meV_per_atom": 0, "magnetic_order": "none"}, "notes_on_the_results": {"notes": ["Every transition is moved up by 0.55 eV, which makes the least direct gap 2.71 eV, as in HSE06. The band gap in HSE06 is 2.37 eV, and without phonons nothing is absorbed between the two.", "The transition across r²SCAN+rVV10's least direct gap, at Γ, is allowed: its Kane energy 2|p|²/m is 2.7 eV, as a mean over polarisations (0.00 across c and 8.1 along c).", "Some polarisation reaches 1 per μm at 2.73 eV, and at 2.95 eV all of them do, a spread of 0.22 eV. By axis, it is first reached at 2.95 eV across c and 2.73 eV along c.", "Up to 10 eV, the mean ε₂, smoothed, has peaks of 8.3 at 3.3 eV and 14 at 5.3 eV.", "The mean index rises by 0.2965 from 656 to 486 nm, for an Abbe number of 6.5, which doesn't count, since the crystal absorbs at or near those wavelengths.", "Sunlight (AM1.5G) offers 7.8 mA/cm² above the band gap of 2.37 eV, of which a film 500 nm thick on a mirror, with no reflection at its front, absorbs 3.1. With only the radiative loss of a perfect absorber with that gap, a film's efficiency would be 5.8%. That counts only direct absorption. With so indirect a gap a real film also absorbs with a phonon's help, as silicon does, and could be far more efficient.", "Spin–orbit coupling, which is left out, narrows the band gap by 0.07 eV, and may move the onsets by as much."]}, "run_times": {"this_property": ["HSE06 single point with band energies (6 atoms, 75 k-points, bands at 7 k-points): 38 s on 16 vCPUs (AMD EPYC).", "r²SCAN+rVV10 single point with independent-particle optics, 2 runs (6 atoms, 5×5×5 k-mesh): 26 s (1 k-point for the optics, 12 empty bands) and 80 s (30 empty bands) on 4 vCPUs.", "Together these used 17 vCPU-minutes."]}}